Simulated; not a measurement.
{"formula": "Mg2Ge3O8", "space_group": "C2/m", "property": "point defect", "of": {"defect": "Ge vacancy", "site": ["Ge", "2a", 0, 0, 0]}, "method": {"name": "r²SCAN supercell at one k-point, searched from several starting structures in PBEsol, corrected for its size, and set against HSE06's band edges", "program": "VASP 6.6.1, with our DFT code for the band edges and the permittivity, and pydefect 0.10.1 for the correction", "known_error": "This sort of defect wasn't checked systematically, but donors' levels deeper than 0.1 eV were 0.4 eV from measured ones on average, and anion vacancies' 0.6 eV, and localised holes were up to 0.8 eV too deep; formation energies were 0.5 eV off for Schottky and Frenkel pairs, nearly all in halides, and a like calculation of neutral oxygen vacancies was 0.8 eV off."}, "notes": ["The remaining notes are on the crystal's structure and ground state.", "The gap in r²SCAN is typically 20 to 30% too narrow, by our tests."], "caution": "Some of these results are doubtful; see the notes after them.", "structure": {"cell": {"a": 9.912, "b": 5.691, "c": 4.882, "beta": 102.67}, "sites": [["Mg", "4i", 0.2874, 0, 0.8953], ["Ge", "2a", 0, 0, 0], ["Ge", "4h", 0, 0.2603, 0.5], ["O", "4i", 0.0999, 0, 0.3728], ["O", "4i", 0.3946, 0, 0.5992], ["O", "8j", 0.1135, 0.2262, 0.8697]], "relaxed_in": "r²SCAN", "starting_structure": "a calculated one from the Alexandria database"}, "values": {"host_band_gap_eV": 5.32, "stable_charges": null, "transition_levels": [{"charges": "-2/-3", "above_valence_band_eV": null, "below_conduction_band_eV": null}, {"charges": "-3/-4", "above_valence_band_eV": 3.87, "below_conduction_band_eV": 1.45, "kind": "hole localised at the defect"}], "formation_energy_with_fermi_level_at_valence_band_top_eV": {"+3": 4.67, "+2": 5.27, "0": 6.7, "-2": null, "-3": 14.05, "-4": 17.92}, "formation_energy_with_fermi_level_in_mid_gap_eV": 6.08, "growth_for_these_energies": {"favours_the_defect": "most", "chemical_potentials_from_elements_at_0_K_eV": {"Ge": -3.25}, "in_equilibrium_with": ["the phases into which the crystal would decompose, in its place", "O₂ gas at 1000 K and 1 bar", "solid GeO₂ from the Materials Project"]}, "opposite_growth": {"chemical_potentials_from_elements_at_0_K_eV": {"Ge": 0.0}, "in_equilibrium_with": ["the phases into which the crystal would decompose, in its place", "elemental Ge"], "adds_to_formation_energy_eV": 3.25}, "unpaired_electrons": {"-3": 1, "-4": 0}, "capture_of_a_carrier": {"charge_before": -3, "captures": "electron", "zero_phonon_line_eV": 1.45, "relaxation_energy_eV": 1.25, "mean_phonon_energy_meV": 60, "huang_rhys_factor": 20.7, "classical_barrier_to_nonradiative_capture_eV": 0.01, "emission_peak_if_radiative_eV": null, "emission_width_at_300_K_eV": null}}, "ground_state": {"method": "r²SCAN", "program": "our DFT code", "energy_above_hull_meV_per_atom": 37, "magnetic_order": "none"}, "notes_on_the_results": {"notes": ["Charges from +4 to −4 were calculated, in a supercell of 78 atoms whose images lie 9.8 Å apart. There, at one mean-value k-point, away from Γ, VASP relaxed 77 defect structures with PBEsol, and then, with r²SCAN, the best at each charge that the defect held. A relaxation stops, often at its first step in the second functional, once it is predicted to gain under 4 meV more in the first or 8 meV in the second, and that gain is counted. One that runs out of steps may have up to 50 meV left. The size correction (after Kumagai and Oba) uses a static permittivity of 7.5 to 10.8 by axis. Of two sites it is on the one that is lowest at a charge of −4, by 0.81 eV in PBEsol. Its other charges were started only there, and on another site its levels may differ.", "Aligned by the mean electrostatic potential, HSE06's valence-band top lies 0.87 eV below r²SCAN's, and its conduction-band bottom 0.32 eV above r²SCAN's, whose gap is 4.13 eV with the supercell's settings. Unless it is said below, a deep level stays put while those edges move, so its depth changes by that edge's shift.", "At the level (−3/−4) the hole is localised on a single O (one with 1 Ge and 2 Mg neighbours). Its energy is taken from the orbital that it empties, in the distorted cell with that orbital filled, since r²SCAN would spread it out, and moves with the valence-band top from r²SCAN to HSE06.", "At a charge of −4, its 6 nearest O (at first 1.87 to 1.91 Å away) move about 0.25 Å outwards. At a charge of 0, one O atom nearby moves 1.8 Å, into the empty site, and then has 2 O at 1.49 Å. At a charge of +2, one O atom nearby moves 2.3 Å, into the empty site, and then has 1 O at 1.33 Å. At a charge of +3, with one unpaired electron and 91% of the atoms' spin on two O, one O atom nearby moves 1.6 Å, into the empty site, and then has 2 O at 1.45 to 1.49 Å, and 5 atoms have between them formed 3 O–O bonds of 1.35 to 1.49 Å. At a charge of −3 the defect has the localised hole. 79% of its orbital is on one O, with 10% on another O nearby. The first O's bond to Ge, of 1.79 Å, lengthens by 0.11 Å, and its 2 bonds to Mg, of 1.91 to 1.96 Å, lengthen by 0.13 Å.", "At a charge of +4 it or the atoms near it can rearrange, but the best such structure that was found misses being stable by 0.16 eV where it comes nearest: one O atom nearby moves 1.0 Å towards the site, and then has 2 O at 1.46 to 1.48 Å, while one other O atom moves 1.0 Å towards the site, and 6 atoms have between them formed 4 O–O bonds of 1.45 to 1.49 Å.", "These energies put the crystal 37 meV per atom above its competing phases of other formulas, so it is taken as level with them, which narrows the chemical potentials' range or fixes them.", "At a charge of −3 the defect can capture an electron from the conduction-band bottom, which frees 1.45 eV. The atoms then move, by 2.0 amu^½ Å in mass-weighted distance, and give 1.25 eV to phonons, so the emission peaks at 0.20 eV. Of that relaxation, 0.37 eV is the correction for the cell's size, mostly for the ions' polarisation beyond it. The motion and its forces are only those within the cell. By the forces that set off that motion, the phonons' mean energy is 60 meV, and so the Huang–Rhys factor is 21. That makes the band 0.65 eV wide at half its height in the cold, and 0.71 eV at 300 K. The two states' parabolas cross 0.01 eV up, which is the classical barrier to capture without light. Any error in HSE06's gap passes into these energies. Stiff modes rule the phonons' mean energy, so the Huang–Rhys factor is a lower bound. By these energies so much of what the capture frees goes to phonons that it would hardly give light, so its peak and width are only for information. In our tests in GaN, this method's emission peaks were 0.15 to 0.9 eV too low.", "At a charge of −2 or above, the vacancy's holes can bond the anions around it in many ways. So further starting structures brought those anions together, or moved one towards the empty site. The most promising new structures, if any, were also relaxed in r²SCAN, and count where it finds them clearly lower. A still lower one isn't ruled out. The spin isn't settled, since with three unpaired electrons the charge of +3 lies only about 0.03 eV higher than with one.", "These further numbers aren't settled. States at a charge of +1, −1 and −2 aren't counted, since this method can't put a further, loosely held hole on the same footing as the trapped first one. If they are counted, then by r²SCAN's own states, at +4, +3, +2, +1, 0, −1, −2, −3 and −4, without the trapped one, (+3/+1) lies 0.45 eV above the valence-band top, (+1/0) lies 1.14 eV above the valence-band top, the metastable (−1/−2) lies 2.42 eV above the valence-band top, (0/−2) lies 2.50 eV above the valence-band top and (−2/−3) lies 2.44 eV below the conduction-band bottom.", "With the Fermi level at the conduction-band bottom, Mg on Ge's site and a distant vacancy of Mg together cost 2.2 eV less, so there this vacancy may turn into such a pair. The charge +1 came out stable among r²SCAN's own states, so the level that skips it may be false. By this method a hole also traps itself in the perfect crystal, by 0.92 eV, so no more than the rest of its depth binds it to the defect. Whether a charge more positive than −2 is stable isn't known, since that turns on an energy that this method can't give.", "These numbers aren't settled, and are only for information. The charges that came out stable are +3, +2, 0, −3 and −4. With the Fermi level at the valence-band top, the formation energy came out at 4.82 eV at a charge of +4 and 13.80 eV or less at −2. A bound isn't a run's energy, but that of the next charge with a weakly bound carrier added. Counted from the valence-band top, the runs put the level (+3/+2) at 0.60 eV, the level (+2/0) at 0.72 eV and the level (0/−3) at 2.45 eV.", "O₂ is taken as no richer than at 1000 K and 1 bar, and all else is at 0 K. With the Fermi level less than 0.84 eV below the conduction-band bottom its energy is below zero, so it would form until it had pushed the Fermi level back.", "The size correction reaches 4.6 eV, so the energy at a charge of −4 is less sure. Each charge's spin was chosen at a k-point that splits degenerate levels, and in PBEsol unless another came close there, so a higher one may be the true one. Only the nearest neighbours are listed, so longer bonds may be left out. HSE06 often makes so wide a gap too narrow, by a few tenths of an eV or, in the widest, by over 2 eV, so levels may lie further from one edge or both than is given, and one just inside the true gap may be missed. The edges' error also passes into the formation energies of charged states, and of those with a shallow or localised carrier."]}, "run_times": {"this_property": ["Our DFT code, r²SCAN single point (13 atoms, 64 k-points): 5 s on 4 vCPUs (AMD EPYC 9R45).", "Our DFT code, HSE06 single point with band energies (13 atoms, 48 k-points, bands at 1 k-point): 29 s on 16 vCPUs (AMD EPYC).", "Our DFT code, r²SCAN single point with band energies (13 atoms, 150 k-points, bands at 4 k-points): 8 s on 4 vCPUs (Intel Xeon Platinum 8488C).", "Our DFT code, r²SCAN DFPT Γ-point phonons, permittivity and Born charges with their ground state (13 atoms, 64 k-points, further k-points of its own for the field's response): 82 s on 4 vCPUs (Intel Xeon Platinum 8259CL).", "pydefect, finite-size charge corrections, 84 runs: 2 to 5 s each on 4 vCPUs, summing to 3.4 min.", "Its runs, timed or not, include those on the perfect crystal, and any on an element, but not those behind its hull of competing phases."]}}